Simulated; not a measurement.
{"fragment": "SiH3SiH2", "formula": "Si2H5", "covered_by": "acac*, 4 in the cell, or 2.6 a nm²", "abbreviations": {"acac": "acetylacetonate, C5H7O2"}, "face": "CoSi(100)", "about": "Part of a network of reactions for the thermal atomic layer deposition of CoSi on itself. The slab was cut from the crystal at rev-vdW-DF2's lattice (a = 4.419 Å), and is 7.5 Å thick, with its lowest 50% of atoms held and Co and Si outermost. In rev-vdW-DF2 it had the lowest surface energy, by only 1 to 3%, of 29 endings of 6 low-index faces that aren't polar, each in its smallest cell, at chemical potentials midway between those of the film's equilibria with its two neighbouring solids. In rev-vdW-DF2's tests of this slab with Cl, CO and an adatom, a finer k-mesh than the energies' moved an energy of adsorption by up to 0.008 eV (0.5%), a wider cell (where the site was the same) by 0.005 eV (0.3%), and more held layers by 0.01 eV (0.7%), where the percentages are of those energies' mean size. The clean slab has no moment in rev-vdW-DF2, but r²SCAN+rVV10 has a magnetic state that is 20 meV an atom lower, which isn't used.", "method": "Plane-wave PAW DFT in our DFT code. rev-vdW-DF2 made the structures and vibrations, from starts that learned potentials proposed, and r²SCAN+rVV10, optB88-vdW and RPBE are single points on those structures. optB88-vdW is close kin to rev-vdW-DF2, so their agreement shows little. RPBE has no dispersion, so it binds large fragments too weakly, to the slab and to each other. A star marks what is adsorbed. Energies are electronic, with no zero-point energy unless they say so. PET-MAD ran with D3 dispersion. The slab is Co64Si64, with its lowest 64 atoms held, in a cell of 1.56 nm² by 25 Å, with a dipole correction. Its k-mesh is 2×2 shifted for structures and 2×2 shifted for energies, which are extrapolated from a Gaussian smearing of 0.2 eV. Each energy had a search for lower electronic states. rev-vdW-DF2's also tested for a magnet, and the other methods have spin only where it found one. In a bond or a structure the slab's atoms are marked (s) and the layer's (l), and z is from the slab's highest atom under the layer alone. Atoms count as bonded within 1.22 times the sum of their covalent radii plus 0.1 Å, and hollows of different stacking aren't told apart. Wavenumbers are with the slab held still, so by the reduced mass the stretch of a bond to one of its atoms is too low, by up to about half where that atom is much the lighter. The layer is held still too, so the stretch of a heavy atom's bond to one of its light atoms can be several times too low. The layer's copies are spectators, and whatever the equation names is added to them. Every structure has that same count, which stay whole on the slab but are arranged anew, and its energy is taken against the layer alone, as its own search arranged it, which needn't be the lowest way. What is added can squeeze the spectators into the rest of a small cell, which can cost more than on a wide face at this coverage. Only a metal atom that is added, bare or in a complex, may bond to spectators, and not if one of its ligands is their like. Any other bond to one counts as another species, and so as another step. Whether such a layer would form, or last at a process's temperature, isn't tested here.", "the_layer_alone_in_rev-vdW-DF2": {"copies_by_their_bonds": {"C to 1 Co (×3); O to 1 Si (×2)": 1, "C to 1 Co (×2); O to 1 Si (×2)": 1, "C to 1 Co; C to 1 Co and 1 Si; O to 1 Si (×2)": 1, "O to 1 Co; O to 1 Si": 1}}, "known_errors": ["Against 9 binding energies of H, O and small molecules on Ru, Rh and Ir, derived from measurements, the mean absolute error was 0.33 eV (29% of the mean size) in rev-vdW-DF2, 0.49 (43%) in r²SCAN+rVV10, 0.33 (29%) in optB88-vdW and 0.29 (25%) in RPBE. In rev-vdW-DF2, all of them were too strong. RPBE's error is mostly that of NH₃ and two alkanes, which it binds too weakly or not at all. In rev-vdW-DF2, 7 differences between them of over 0.2 eV (0.61 on average) were 25% off, and 100% had the right sign. So rev-vdW-DF2 missed our pass mark (0.2 eV and 25%, with differences under 50% off and 85% right in sign). Trends between faces are barely tested. No measured case had a halogen, a precursor or a large ligand, or was on Mo or a compound.", "That check is of clean faces. Among spectators only two values were checked, water's binding among O on Ru and CO's barrier to burning among O on Rh (with 0.44 of a layer, against the measured 0.5), and the mean absolute error was 0.18 eV (20% of the mean size) in rev-vdW-DF2, 0.33 (37%) in r²SCAN+rVV10, 0.18 (21%) in optB88-vdW and 0.27 (30%) in RPBE. These are too few for a pass.", "A lower arrangement may exist. A fragment that is no step's reactant has seldom had such a start.", "Of 161 random states and tops on covered faces, a search twice as long from another seed found one lower by over 0.1 eV for 29 (18%), by 1.12 eV at most, and only a higher one for 25. It found one for 1 of the 2 that had none.", "In 14 random cases with no spin in the narrower cells, VASP's r²SCAN+rVV10 gave the saddles' heights over their two ends within 0.008 eV of this program's on average (1.0% of their mean size), and 0.04 eV at worst."], "search": "The learned potential PET-MAD relaxed 72 starts, and then 32 changes to the lowest. Some were set aside, as it bonded to a spectator (8 starts); a spectator broke up (6 starts); it broke up (1 start); a spectator rose out of contact with the slab (1 start); two spectators came within bonding distance (1 start). Another learned potential relaxed the lowest again. DFT relaxed 4 of the proposed structures.", "reaction": "2 SiH4(g) → SiH3SiH2* + 1.5 H2(g)", "its_energy_eV": {"covered": {"rev-vdW-DF2": -0.74, "r²SCAN+rVV10": -0.9, "optB88-vdW": -0.64, "RPBE": -0.08, "range": "0.82 eV, 139% of their mean size (0.26 eV without RPBE)", "signs": "agree"}, "clean": {"rev-vdW-DF2": -2.43, "r²SCAN+rVV10": -2.8, "optB88-vdW": -2.12, "RPBE": -1.5}}, "rise_from_the_clean_face_eV": {"rev-vdW-DF2": 1.69, "r²SCAN+rVV10": 1.9, "optB88-vdW": 1.48, "RPBE": 1.43, "range": "0.47 eV, 29% of their mean size (0.42 eV without RPBE)", "signs": "agree"}, "in_rev-vdW-DF2": {"bonded": "Si to 2 Co and 2 Si; H to 1 Co (×2); Si to 1 Co and 1 Si", "bonded_on_the_clean_face": "Si to 2 Co and 3 Si; H to 1 Co (×2); Si to 1 Co and 1 Si", "bonds_to_the_slab_Å": {"Si1–Co(s)": [2.26, 2.38], "Si1–Si(s)": [2.73, 2.81], "H2–Co(s)": [1.55], "Si4–Co(s)": [2.29], "Si4–Si(s)": [2.81], "H5–Co(s)": [1.54]}, "own_bonds_Å": {"Si1–H2": 1.76, "Si1–H3": 1.49, "Si1–Si4": 2.4, "Si4–H5": 1.82, "Si4–H6": 1.51, "Si4–H7": 1.51}, "bader_charge_e": 0.1, "bader_charges_e": {"Si1": 1.12, "H2": -0.37, "H3": -0.59, "Si4": 1.57, "H5": -0.32, "H6": -0.65, "H7": -0.66}, "work_function_eV": {"the_layer_alone": 3.63, "with_it": 3.85}, "wavenumbers_cm-1": "118 169 208 265 294 391 429 480 498 607 639 667 684 823 901 962 1742 1771 2045 2070 2146", "to_the_nearest_spectators_Å": ["H2–O(l) 2.47", "Si4–H(l) 2.94", "Si1–O(l) 3.21"], "structure_Å": "Si1 0.00 0.00 1.25; H2 -1.73 0.27 1.33; H3 0.10 -1.00 2.35; Si4 0.81 2.16 1.90; H5 1.61 3.70 1.33; H6 -0.38 2.75 2.63; H7 1.84 1.98 2.99; Co(s) 0.71 -0.49 -0.97; Si(s) -0.34 1.77 -0.92; Si(s) -0.89 -2.12 -0.22; Co(s) -1.72 0.08 -0.21; Si(s) 2.33 1.05 -0.18; Co(s) 1.31 3.18 -0.08; O(l) -4.12 0.79 1.73; H(l) 0.28 4.95 2.65; O(l) 1.72 -2.67 1.71"}, "notes": ["Some of the clean face's values are from a cell of another width."], "run_times": ["a search for a fragment's layers with the learned potential PET-MAD (268 atoms): 9,609 s on 16 vCPUs (AMD EPYC).", "anneals by molecular dynamics, and relaxations with a learned potential, and not DFT (184 atoms): 136 s on one shared H100.", "relaxations with a learned potential, and not DFT, 2 runs (184 to 191 atoms): 2 to 4 s each on one shared H100.", "rev-vdW-DF2 relaxation of a slab in our DFT code, 8 runs (184 to 191 atoms): 414 to 1,136 s each on 16 vCPUs (AMD EPYC, Intel Xeon).", "rev-vdW-DF2 single point on a slab in our DFT code, with a search for lower electronic states, 4 runs (184 to 191 atoms): 63 to 2,833 s each on 16 vCPUs (AMD EPYC).", "a search for a fragment's poses with the learned potential PET-MAD (135 atoms): 300 s on 16 vCPUs (AMD EPYC).", "a search for a fragment's poses among spectators with the learned potential PET-MAD (191 atoms): 1,239 s on 16 vCPUs (AMD EPYC).", "r²SCAN+rVV10 single point on a slab in our DFT code, with a search for lower electronic states, 2 runs (184 to 191 atoms): 225 to 227 s each on 16 vCPUs (AMD EPYC).", "optB88-vdW single point on a slab in our DFT code, with a search for lower electronic states, 2 runs (184 to 191 atoms): 78 s each on 16 vCPUs (AMD EPYC).", "RPBE single point on a slab in our DFT code, with a search for lower electronic states, 2 runs (184 to 191 atoms): 73 to 103 s each on 16 vCPUs (AMD EPYC, Intel Xeon).", "rev-vdW-DF2 force constants of an adsorbate by finite differences in our DFT code, 2 runs (191 atoms): 491 to 771 s each on 16 vCPUs (AMD EPYC)."]}